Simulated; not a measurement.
{"film": "amorphous Nb₂O₅", "guest": "Y", "charge": "+3", "method": "Plane-wave PAW DFT in our DFT code, at Γ, in fixed periodic cells with one added atom of the guest. Many starts were proposed by a learned potential, and r²SCAN found every structure here, with a cutoff of 330 eV, coarse grids and a held total spin. Energies are single points at those structures, with a free spin and the program's search for lower electronic states, in r²SCAN, r²SCAN+rVV10 and PBEsol at 570 eV, and in HSE06 and DD-PBE0 at 510 eV. (The cutoffs are smooth, and the program's warnings quote their upper ends, 10% higher.) Another method may prefer another site, spin or path than r²SCAN's. DD-PBE0 is PBE0 with 1/ε∞ of exact exchange, here 0.21. A full shell with a wide gap was tested for a magnetic state only in r²SCAN. There is no spin–orbit coupling, and no thermal or zero-point term. A cell's highest filled and lowest empty Kohn–Sham levels are given where they lie at the guest, shifted for its images, which can put them outside the gap.", "cells": "The film is modelled by 6 periodic cells, with no surface, which were chosen from 8 for a low energy and a wide gap. First the learned potential PET-MAD-S 1.6 quenched them from the melt at a median rate of about 60 K/ps, with springs to keep hot anions from pairing. r²SCAN, in an earlier build of our DFT code, then aged each by keeping whichever of over 100 local disturbances lowered it, and r²SCAN+rVV10 relaxed it to zero stress. This record uses 2 of them.", "check_against_measurements": "This film and charge haven't been checked. In the method's main check, which it missed, singly charged ions' barriers in SiO₂ and As₂Se₃ were about a quarter too low. Six looser comparisons were from 56% too low to 31% too high, and four disputed or doubtful measurements were missed by factors of 2 to 9.", "known_errors": "Cells' barriers scatter by a median 21% of their mean. A missed chain leaves a barrier too high, and a missed site too low. Searched twice as hard from another seed, 11 barriers under 2.8 eV moved by a mean of 7% (37% at worst). Higher ones are usually too high: 11 moved by a mean of 12% (39% at worst), mostly downwards. The RPA, at r²SCAN's structures, differed from 113 full shells' barriers by a mean of 4%, and VASP's r²SCAN from 14 barriers by 1%. In cells four times as large, 9 barriers at charge +1 moved by a mean of 1.4%, and 3 other saddles weren't found again. Real films have rarer and deeper traps, and other defects, than a few small cells do.", "film_alone": {"atoms_in_a_cell": {"Nb": 30, "O": 75}, "density_g_per_cm3": 4.68, "r²SCAN_permittivity_at_Γ_as_a_median_of_three_cells": {"static": 28.26, "optical": 4.8}, "gap_at_Γ_eV": {"r²SCAN": 3.12, "r²SCAN+rVV10": 3.12, "PBEsol": 2.72, "HSE06": 4.12, "DD-PBE0": 4.53}}, "definitions": "A cell's barrier is the highest top on the lowest chain of hops found that takes the guest from its lowest site to a site at least 10 Å away, and counts from the lowest site. The search, in r²SCAN, pulled the guest from the low sites in many directions, ran elastic bands between some of them, converged the saddles that mattered, and relaxed to both sides of each. The other methods were run only at the first site and r²SCAN's one or two highest tops, so they can miss their own highest. It's that atom's own barrier, with no field and no other defect. The charge is the whole cell's, and the barrier has no correction for its images. The film's strain energy is that of its atoms as they stand, with the guest taken away, over the untouched film. Its lasting change compares the last site with the first, each emptied and relaxed. Two of the film's atoms count as bonded up to 0.33 Å over their covalent radii's sum, unless both are Si, Ge, B or P and they share two or more N, O or C neighbours. A bond is listed as broken or made only if their distance also changes by over 0.5 Å, and a metal's contacts with metals, Si or Ge aren't listed.", "this_charge's_mean_energy_over_the_stablest_at_mid-gap_eV": {"r²SCAN": 0.0, "HSE06": 0.0}, "mean_barrier_eV": {"r²SCAN": 2.16, "r²SCAN+rVV10": 2.17, "PBEsol": 2.03, "HSE06": 2.07, "DD-PBE0": 2.06}, "methods_spread_percent_of_r²SCAN's": 6, "methods_agree_on_the_cells'_order": true, "rates": {"about": "log₁₀ of the rate a second of such a move, from each method's mean barrier, with an assumed prefactor of 10¹³ a second, no field, and the film and the charge unchanged. An error of 0.2 eV is 1.5 powers of ten at 400 °C.", "100 °C": {"r²SCAN": -16.2, "r²SCAN+rVV10": -16.3, "PBEsol": -14.4, "HSE06": -15.0, "DD-PBE0": -14.8, "r²SCAN's_slowest_and_fastest_cells": [-17.7, -14.7]}, "400 °C": {"r²SCAN": -3.2, "r²SCAN+rVV10": -3.2, "PBEsol": -2.2, "HSE06": -2.5, "DD-PBE0": -2.4, "r²SCAN's_slowest_and_fastest_cells": [-4.0, -2.3]}}, "by_cell": {"cell 1": {"search": "22 paths that a learned potential proposed, 446 pulls and 13 bands met 160 sites and 54 converged saddles, in 17,065 force calls, of which the last 3,549 gained little or nothing. It had gone on from a lower site that was found after it first ended.", "barrier_eV": {"r²SCAN": 2.27, "r²SCAN+rVV10": 2.3, "PBEsol": 2.15, "HSE06": 2.14, "DD-PBE0": 2.13}, "r²SCAN": {"lowest_site": {"film's_bonds_changed": {"broken": {"Nb–O": 6}, "made": {"Nb–O": 6}}, "neighbours_Å": "O 2.28, O 2.33, O 2.34, O 2.41, O 2.42, O 2.51, O 2.57", "guest's_Bader_charge_e": 2.36, "cell's_moment_μB": 0, "film's_strain_energy_eV": 3.49, "atoms_within_3.6_Å_of_the_guest_xyz": "O 1.93 -0.69 -1.01; O 1.23 1.94 -0.37; O -2.08 0.48 0.95; O -0.16 -2.22 -0.92; O 0.11 0.45 2.37; O -0.66 -1.85 1.57; O -0.33 1.13 -2.29; Nb -1.48 -0.69 2.88; O -0.74 2.91 1.51; Nb 1.36 -2.23 -2.19; Nb 0.52 2.82 -2.03"}, "highest_top": {"distance_from_the_lowest_site_Å": 10.1, "film's_bonds_changed_since_then": {"broken": {"Nb–O": 11}, "made": {"Nb–O": 9}}, "neighbours_Å": "O 2.08, O 2.17, O 2.19, O 2.22, O 2.59, O 2.73, O 3.07, O 3.15", "guest's_Bader_charge_e": 2.3, "cell's_moment_μB": 0, "film's_strain_energy_eV": 4.37, "atoms_within_3.6_Å_of_the_guest_xyz": "O -1.80 0.74 0.71; O 0.30 -0.56 2.08; O 1.08 0.93 -1.67; O -1.54 -1.07 -1.19; O 2.20 0.93 1.00; O 0.07 2.17 1.66; O -1.49 1.22 -2.39; Nb 2.76 1.20 -0.87; O 2.87 -0.93 -0.92; Nb 0.61 1.16 2.96; O -2.37 -2.01 0.98; O 1.51 -2.76 1.07; Nb -3.28 -0.04 1.28"}, "hops": [{"top_eV": 0.43, "neighbours_at_the_top_Å": "O 2.26, O 2.31, O 2.41, O 2.44, O 2.45, O 2.46, O 2.52", "next_site_eV": 0.11, "neighbours_there_Å": "O 2.28, O 2.29, O 2.39, O 2.41, O 2.45, O 2.48, O 2.48", "guest_moves_Å": 0.1, "film's_largest_move_Å": 1.5}, {"top_eV": 0.41, "neighbours_at_the_top_Å": "O 2.27, O 2.29, O 2.36, O 2.41, O 2.44, O 2.48, O 2.50", "next_site_eV": 0.06, "neighbours_there_Å": "O 2.25, O 2.28, O 2.33, O 2.39, O 2.49, O 2.49, O 2.65", "guest_moves_Å": 0.1, "film's_largest_move_Å": 1.3}, {"top_eV": 2.21, "neighbours_at_the_top_Å": "O 2.15, O 2.17, O 2.25, O 2.26, O 2.39, O 2.70", "next_site_eV": 0.73, "neighbours_there_Å": "O 2.26, O 2.32, O 2.36, O 2.36, O 2.37, O 2.41, O 2.45, O 2.63, O 3.15", "guest_moves_Å": 4.9, "film's_largest_move_Å": 1.2, "lesser_sites_passed": 3}, {"top_eV": 1.74, "neighbours_at_the_top_Å": "O 2.19, O 2.22, O 2.22, O 2.26, O 2.35, O 2.40, O 2.88", "next_site_eV": 0.75, "neighbours_there_Å": "O 2.24, O 2.27, O 2.30, O 2.35, O 2.37, O 2.38, O 2.49, O 2.54", "guest_moves_Å": 3.5, "film's_largest_move_Å": 0.9, "lesser_sites_passed": 2}, {"top_eV": 2.22, "neighbours_at_the_top_Å": "O 2.20, O 2.30, O 2.31, O 2.33, O 2.35, O 2.40, O 2.50, O 3.04, O 3.10", "next_site_eV": 0.96, "neighbours_there_Å": "O 2.14, O 2.22, O 2.23, O 2.27, O 2.36, O 2.54, O 2.62, O 2.73", "guest_moves_Å": 3.2, "film's_largest_move_Å": 2.0, "lesser_sites_passed": 6}, {"top_eV": 2.27, "neighbours_at_the_top_Å": "O 2.08, O 2.17, O 2.19, O 2.22, O 2.59, O 2.73, O 3.07, O 3.15", "next_site_eV": 1.28, "neighbours_there_Å": "O 2.19, O 2.22, O 2.33, O 2.36, O 2.40, O 2.42, O 2.81, O 2.88", "guest_moves_Å": 3.2, "film's_largest_move_Å": 1.0}], "film's_bonds_changed_at_the_end": {"broken": {"Nb–O": 11}, "made": {"Nb–O": 9}}, "lasting_change_in_the_film_eV": 0.47}}, "cell 2": {"search": "282 pulls and 17 bands met 90 sites and 25 converged saddles, in 11,080 force calls, of which the last 4,001 gained little or nothing.", "barrier_eV": {"r²SCAN": 2.05, "r²SCAN+rVV10": 2.05, "PBEsol": 1.91, "HSE06": 1.99, "DD-PBE0": 1.99}, "r²SCAN": {"lowest_site": {"film's_bonds_changed": {"broken": {"Nb–O": 2}, "made": {"Nb–O": 2}}, "neighbours_Å": "O 2.19, O 2.26, O 2.28, O 2.31, O 2.45, O 2.67, O 2.74", "guest's_Bader_charge_e": 2.33, "cell's_moment_μB": 0, "film's_strain_energy_eV": 3.38, "atoms_within_3.6_Å_of_the_guest_xyz": "O -1.06 1.30 1.40; O -1.52 -0.59 -1.57; O 0.91 0.39 -2.05; O 0.60 -2.17 0.52; O -1.33 -1.15 1.70; O 1.56 1.98 0.89; O -0.62 2.54 -0.81; Nb -0.39 3.14 1.16; Nb -0.28 -0.69 -3.38; Nb -1.53 0.30 3.12; O 2.16 -1.11 2.60"}, "highest_top": {"distance_from_the_lowest_site_Å": 9.5, "film's_bonds_changed_since_then": "none", "neighbours_Å": "O 2.31, O 2.32, O 2.39, O 2.40, O 2.42, O 2.51, O 2.62", "guest's_Bader_charge_e": 2.32, "cell's_moment_μB": 0, "film's_strain_energy_eV": 4.38, "atoms_within_3.6_Å_of_the_guest_xyz": "O 1.08 2.04 -0.04; O -1.76 1.02 -1.10; O 0.21 -1.77 1.59; O 2.17 0.03 1.03; O -2.02 -1.28 0.33; O 1.92 -0.16 -1.62; O -1.78 1.06 1.60; Nb 2.90 1.01 -0.42; Nb -3.02 0.70 0.37; O 0.12 1.55 -2.72; O 2.08 -2.44 0.01; Nb -1.35 -2.66 1.34; O 0.65 -2.43 -2.47"}, "hops": [{"top_eV": 1.07, "neighbours_at_the_top_Å": "O 2.18, O 2.21, O 2.23, O 2.25, O 2.29, O 3.09, O 3.10", "next_site_eV": 0.89, "neighbours_there_Å": "O 2.23, O 2.25, O 2.29, O 2.34, O 2.38, O 2.38, O 2.77, O 2.91", "guest_moves_Å": 2.8, "film's_largest_move_Å": 1.1, "lesser_sites_passed": 1}, {"top_eV": 1.2, "neighbours_at_the_top_Å": "O 2.23, O 2.27, O 2.28, O 2.31, O 2.34, O 2.79, O 2.84, O 2.87", "next_site_eV": 0.7, "neighbours_there_Å": "O 2.22, O 2.23, O 2.30, O 2.32, O 2.34, O 2.37, O 2.39, O 2.84", "guest_moves_Å": 1.4, "film's_largest_move_Å": 1.3, "lesser_sites_passed": 1}, {"top_eV": 1.81, "neighbours_at_the_top_Å": "O 2.15, O 2.19, O 2.19, O 2.21, O 2.38, O 2.81, O 2.97", "next_site_eV": 0.57, "neighbours_there_Å": "O 2.18, O 2.20, O 2.26, O 2.28, O 2.40, O 2.42, O 2.52", "guest_moves_Å": 3.2, "film's_largest_move_Å": 1.4, "lesser_sites_passed": 2}, {"top_eV": 1.79, "neighbours_at_the_top_Å": "O 2.20, O 2.26, O 2.27, O 2.29, O 2.32, O 2.33, O 2.73, O 2.79, O 3.06", "next_site_eV": 0.49, "neighbours_there_Å": "O 2.28, O 2.30, O 2.30, O 2.31, O 2.36, O 2.40, O 2.56", "guest_moves_Å": 3.3, "film's_largest_move_Å": 1.2}, {"top_eV": 0.74, "neighbours_at_the_top_Å": "O 2.27, O 2.28, O 2.31, O 2.32, O 2.37, O 2.41, O 2.61", "next_site_eV": 0.48, "neighbours_there_Å": "O 2.26, O 2.29, O 2.32, O 2.32, O 2.40, O 2.42, O 2.57", "guest_moves_Å": 0.1, "film's_largest_move_Å": 0.9}, {"top_eV": 2.05, "neighbours_at_the_top_Å": "O 2.31, O 2.32, O 2.39, O 2.40, O 2.42, O 2.51, O 2.62", "next_site_eV": 0.62, "neighbours_there_Å": "O 2.25, O 2.30, O 2.31, O 2.33, O 2.34, O 2.35, O 2.50, O 2.56", "guest_moves_Å": 4.5, "film's_largest_move_Å": 0.8, "lesser_sites_passed": 3}], "film's_bonds_changed_at_the_end": {"broken": {"Nb–O": 4}, "made": {"Nb–O": 4}}, "lasting_change_in_the_film_eV": 0.14}}}, "run_times": ["further relaxations at one charge, in r²SCAN at the searches' cutoff, in our DFT code, 2 runs (106 atoms): 75 to 90 s each on one H100.", "a stretch of the search for hops, in r²SCAN at the searches' cutoff, in our DFT code, 6 runs (106 atoms): 286 to 738 s each on one H100.", "searches for saddles and their ends with a learned potential, and not DFT, 4 runs (106 atoms): 400 to 774 s each on one shared H100.", "saddles from proposed paths, in r²SCAN at the searches' cutoff, in our DFT code, 2 runs (106 atoms): 93 to 159 s each on one H100.", "relaxations of the film with the guest taken out, in r²SCAN at the searches' cutoff, in our DFT code, 3 runs (105 atoms): 309 to 611 s each on 4 vCPUs (AMD EPYC 9755).", "single points in r²SCAN, with the search for lower states, in our DFT code, 9 runs (105 to 106 atoms): 97 to 660 s each on 8 vCPUs (AMD EPYC 9755).", "single points in r²SCAN, then r²SCAN+rVV10, then PBEsol, with the search for lower states, in our DFT code, 5 runs (106 atoms): 147 to 216 s each on 8 vCPUs (AMD EPYC 9755).", "single points in HSE06, then DD-PBE0, with the search for lower states, in our DFT code, 5 runs (106 atoms): 15 to 30 s each on one H100.", "bands that could complete a lower chain, in r²SCAN at the searches' cutoff, in our DFT code, 2 runs (106 atoms): 33 to 41 s each on one H100."]}